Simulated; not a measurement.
{"formula": "BaSn2O3", "space_group": "C2/c", "property": "Mössbauer parameters", "of": {"nucleus": "119Sn"}, "method": {"name": "r²SCAN", "program": "dft", "known_error": "In our tests its isomer shifts missed 27 measured ones by 0.12 mm/s on average, and its splittings were typically a quarter off, and too large for tin(II)."}, "notes": ["The parameters are for atoms at rest. The splitting has the sign of eQVzz, for the excited nucleus's tabulated quadrupole moment Q of −132 mb (Stone, IAEA, INDC(NDS)-0833, 2021).", "The isomer shift is against CaSnO₃ or SnO₂, from the density at the nucleus by a straight line that is fitted to measured shifts. How well it ranks similar crystals hasn't been tested.", "Spin–orbit coupling is left out, which can move the gradients at and beside Sn. In our tests it moved some heavy elements' by next to nothing, and Bi's in Bi₂Se₃ by over half.", "The remaining notes are on the crystal's structure and ground state.", "The gap in r²SCAN is typically 20 to 30% too narrow, by our tests."], "values": {"sites": {"Sn": {"isomer_shift_mm_per_s": 2.26, "quadrupole_splitting_mm_per_s": 2.18, "Vzz_1e21_V_per_m2": -25.5, "asymmetry": 0.43, "Vzz_axis": "at 64° to its shortest bond (to O)"}}}, "structure": {"cell": {"a": 5.691, "b": 10.82, "c": 8.151, "beta": 90.76}, "sites": [["Ba", "4e", 0, 0.0126, 0.25], ["Sn", "8f", 0.0064, 0.3239, 0.5066], ["O", "4e", 0, 0.6282, 0.25], ["O", "8f", 0.1342, 0.1419, 0.5191]], "relaxed_in": "r²SCAN", "starting_structure": "a calculated one from the Open Quantum Materials Database"}, "ground_state": {"method": "r²SCAN", "program": "dft", "energy_above_hull_meV_per_atom": 83, "magnetic_order": "none"}, "notes_on_the_results": {"notes": ["By Löwdin's projections, Sn's valence shell holds 1.43 s and 1.67 p electrons, of which the p orbital along the axis of Vzz holds 0.76 electrons, and the two across it 0.46 each on average. These counts move charge from anions to cations, so they compare only between sites with like neighbours, and to about 0.03 electron. They can explain a change of tens of percent in a gradient, but no smaller one. In a few test crystals an s electron was worth about +3.6 mm/s of shift, and a p electron −0.4."]}, "run_times": {"this_property": ["r²SCAN single point with electric field gradients (12 atoms, 180 k-points): 28 s on 4 vCPUs (AMD EPYC).", "r²SCAN single point (12 atoms, 180 k-points): 43 s on 4 vCPUs (AMD EPYC).", "Together these used 4.7 vCPU-minutes."]}}